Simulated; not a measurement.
{"formula": "Cs6TeI2Br2", "space_group": "C2/m", "property": "relaxed structure and formation energy", "method": {"name": "r²SCAN+rVV10", "program": "dft"}, "notes": ["A learned potential took the relaxation's first steps, and DFT finished it. No distortion of lower symmetry was looked for, except any that an order of spins or orbitals brings, so the crystal may be unstable against one.", "The values with spin–orbit coupling rest on a further run, with no atom moved. All the others leave it out.", "The hull is built from a list of measured and predicted phases of these elements, in the same method. Most of those were relaxed by a learned potential and then loosely by DFT, which in a few left the potential's cell as it was.", "A label such as Cs1 counts that element's sites, in the structure's order.", "The formation energy is relative to bcc Cs, trigonal Te, solid I₂ and solid Br₂.", "Our list of phases has no other structure of this formula, so none was compared.", "The gap in r²SCAN+rVV10 is typically 20 to 30% too narrow, by our tests.", "With spin–orbit coupling a gap in r²SCAN+rVV10 is usually too narrow, so it needn't be nearer the real one than the gap without."], "values": {"formation_energy_eV_per_atom": -1.65, "energy_above_hull_meV_per_atom": 97, "cohesive_energy_eV_per_atom": 2.84, "band_gap_eV": 1.84, "gap_is_direct": true, "least_direct_gap_eV": 1.84, "density_g_per_cm3": 3.45, "volume_Å3_per_atom": 58.59, "magnetic_order": "none", "formation_energy_with_spin_orbit_eV_per_atom": -1.644, "band_gap_with_spin_orbit_eV": 1.67, "least_direct_gap_with_spin_orbit_eV": 1.67, "dimensions_of_bonding": 3, "is_polar": false, "nearest_neighbours_Å": {"Cs–Br": 3.58, "Cs–Te": 3.62, "Cs–I": 3.85}, "neighbours": {"Cs1": "1 Te at 3.62 Å, 2 Br at 3.64 Å and 2 I at 3.89 Å [CsTeBr₂I₂ square pyramid]", "Cs2": "2 Br at 3.58 and 3.66 Å, 1 Te at 3.70 Å and 2 I at 3.85 and 3.87 Å [CsBr₂TeI₂ square pyramid]", "Te": "6 Cs (2 at 3.62 and 4 at 3.70 Å)", "I": "6 Cs (2 at 3.85, 2 at 3.87 and 2 at 3.89 Å)", "Br": "6 Cs (2 at 3.58, 2 at 3.64 and 2 at 3.66 Å)"}, "lowest_mixture_of_other_formulas": [{"formula": "CsBr", "space_group": "Pm-3m", "share_of_atoms": 0.364, "formation_energy_eV_per_atom": -2.06, "structure_is_from": "the Materials Project"}, {"formula": "CsI", "space_group": "Pm-3m", "share_of_atoms": 0.364, "formation_energy_eV_per_atom": -1.802, "structure_is_from": "the Materials Project"}, {"formula": "Cs2Te", "space_group": "Pnma", "share_of_atoms": 0.273, "formation_energy_eV_per_atom": -1.257, "structure_is_from": "the Materials Project"}], "energy_above_that_mixture_meV_per_atom": 97}, "structure": {"cell": {"a": 9.069, "b": 16.132, "c": 9.333, "beta": 109.27}, "sites": [["Cs", "4i", 0.2492, 0, 0.7666], ["Cs", "8j", 0.2312, 0.1755, 0.2176], ["Te", "2a", 0, 0, 0], ["I", "4h", 0, 0.1701, 0.5], ["Br", "4g", 0, 0.3404, 0]], "relaxed_in": "r²SCAN+rVV10", "before_relaxation": {"source": "a calculated one from the Alexandria database", "space_group": "C2/m", "cell": {"a": 9.382, "b": 16.303, "c": 9.564, "beta": 109.49}, "sites": [["Cs", "4i", 0.2411, 0, 0.7729], ["Cs", "8j", 0.2267, 0.1751, 0.2168], ["Te", "2a", 0, 0, 0], ["I", "4h", 0, 0.1717, 0.5], ["Br", "4g", 0, 0.3403, 0]]}}, "notes_on_the_results": {"notes": ["No moments survive from a start with parallel spins.", "The band gap is direct, at Γ. The valence bands are as high at the zone-boundary point k = (0, 1, 0), to within 0.01 eV. Here k is in the reciprocal axes of the conventional cell."], "on_the_method": {"known_error": "On compounds with a large volume per atom in our tests, it missed measured formation enthalpies by 0.06 eV per atom and volumes by 1.7% on average. Its competing phases and elements may have used any of our builds. Put on one zero, their energies agreed within 0.13 meV per atom in nine of ten, but about one magnetic run in fifty ended in another state."}}, "run_times": {"relaxation_and_ground_state": ["The learned potential PET-MAD, first guess at the structure, which DFT may not use (11 atoms): 18 s on 4 vCPUs (AMD EPYC).", "r²SCAN+rVV10 single point, 2 runs (11 atoms): 5 s (12 k-points) and 11 s (20 k-points, spin-polarised) on 4 vCPUs (AMD EPYC).", "r²SCAN+rVV10 relaxation, 2 runs (11 atoms): 9 s (4×4×4 k-mesh, 2 steps) and 10 s (20 k-points, 7 steps) on 16 vCPUs (Intel Xeon).", "r²SCAN+rVV10 single point with band energies, 2 runs (11 atoms, 20 k-points): 18 s (bands at 58 k-points) and 18 s (bands at 31 k-points) on 16 vCPUs (Intel Xeon).", "r²SCAN+rVV10+SOC single point with band energies, 2 runs (11 atoms, 12 k-points): 13 s (with a search for the band edges over many further k-points) and 20 s (bands at 10 k-points) on 16 vCPUs (Intel Xeon).", "Together these used 26 vCPU-minutes."]}}